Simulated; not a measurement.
{"formula": "SrY4Pd5", "space_group": "P4/mmm", "property": "orbital make-up of the electronic states", "method": {"name": "r²SCAN, with Löwdin's projections of the states", "program": "our DFT code", "known_error": "In our tests on 61 crystals, our DFT code and VASP agreed within 0.05 eV on a centre and 1 point on a share nine times in ten, but another choice of orbitals often changes a share by 10 to 60% of itself, and typically moves a centre by 0.1 eV, or by 0.3 for an early metal's d and 0.7 for a metal's p."}, "notes": ["Our DFT code projects the states on free atoms' orbitals, made orthogonal by Löwdin's method, and our own script averages over energy, so counts and shares are approximate.", "A shell's centre is the mean energy of the middle 80% of its filled states, over all its element's atoms, and its marks are the means around their 10% and 90% points. Its count includes its share of the bonds, so a formally empty shell has one too.", "Energies are from the Fermi level, and states are counted down to −12 eV, or −17 for Y 4d. A shell may have gaps between its marks, so its centre is a mean and needn't be a level. Weight in a distant band can pull a mark far out, and the centre too.", "Densities of states are of both spins, and are converged to about 5%, except beside narrow peaks and in dips. Those at the Fermi level are averaged over about 0.1 eV, so beside a steep edge they take in its tail.", "The rest of the states lies in shells that aren't named, such as most elements' outer s, or in no orbital, as between the atoms. Most metals' empty p shells aren't projected on, so their neighbours' counts and shares take in part of that weight.", "The empty d shell of Sr is projected on for the shares, and not for the counts.", "The d shells of Sr and Y are wide enough to take in part of the neighbours' states, so their weight in the filled states and at the Fermi level can be too high."], "structure": {"cell": {"a": 3.529, "c": 17.862}, "sites": [["Sr", "1a", 0, 0, 0], ["Y", "2g", 0, 0, 0.2077], ["Y", "2g", 0, 0, 0.403], ["Pd", "1d", 0.5, 0.5, 0.5], ["Pd", "2h", 0.5, 0.5, 0.1229], ["Pd", "2h", 0.5, 0.5, 0.3075]], "relaxed_in": "r²SCAN", "starting_structure": "a calculated one from the Alexandria database"}, "values": {"filled_shells": {"Y 4d": {"electrons_per_atom": 2.0, "centre_eV": -2.47, "lower_mark_eV": -4.2, "upper_mark_eV": -0.3}, "Pd 4d": {"electrons_per_atom": 9.3, "centre_eV": -3.31, "lower_mark_eV": -4.1, "upper_mark_eV": -2.4}}, "states_at_the_fermi_level_per_eV_per_atom": 0.57, "mean_states_per_eV_per_atom_in_ranges_from_the_fermi_level": {"−1.5 to 0 eV": 0.45, "−0.3 to 0 eV": 0.51, "0 to 0.3 eV": 0.56, "0 to 1.5 eV": 0.82}, "shares_at_the_fermi_level_percent": {"Y 4d": 49, "Pd 4d": 13, "Sr 4d": 11, "the rest": 27}, "states_at_the_fermi_level_per_eV_per_atom_of_its_element": {"Sr 4d": 0.62, "Y 4d": 0.69, "Pd 4d": 0.15}}, "ground_state": {"method": "r²SCAN", "program": "our DFT code", "energy_above_hull_meV_per_atom": 26, "magnetic_order": "none"}, "notes_on_the_results": {"notes": ["Within 1.5 eV of the Fermi level the density of states, per eV and atom and averaged over about 0.1 eV, is highest (1.32) at +1.35 eV. Within 1.5 eV of the Fermi level it is lowest (0.28) at −0.85 eV."]}, "run_times": {"this_property": ["Our DFT code, r²SCAN single point with density of states, 2 runs (10 atoms, 300 k-points, 1,444-point k-mesh for the density of states): 24 s each on 16 vCPUs (AMD EPYC).", "Of these, the runs added for the analysis of the shells (methods run: r²SCAN) used 6.4 vCPU-minutes.", "Of these, the runs added for the analysis of the Fermi level (methods run: r²SCAN) used 6.4 vCPU-minutes.", "A calculation may also rest on runs that weren't added for it."]}}